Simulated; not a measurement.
{"formula": "YPt2B", "space_group": "P6_222", "property": "thermal expansion", "method": {"name": "the quasi-harmonic approximation to first order (Grüneisen's relation), by finite displacements in r²SCAN", "program": "The DFT code for the forces and stresses, with our own scripts for the phonons and their sums", "known_error": "In our test of r²SCAN on 24 metals, mostly elements, the mean coefficient near 300 K was typically 10% from the measured one, and nine in ten were within 27%, while along an axis r²SCAN and PBEsol differed by up to 7 × 10⁻⁶/K in seven metals, and by 17 in a layered one."}, "notes": ["The phonons are frozen waves at one special wavevector, in a supercell of 24 atoms, with the crystal pulled and pushed by up to 0.8%.", "The modes and the stiffness are kept as at 0 K, so above 300 K a real crystal's coefficient usually rises further than these do.", "The full quasi-harmonic approximation, which lets the crystal soften as it swells and here, as a simplification, takes each frequency as a straight line in the strain, is no surer than the first order.", "In our test, a finer set of wavevectors typically moved the Grüneisen parameter of a group of modes by under 0.1, but by up to 0.4, and its mean frequency by up to 6%.", "The listed modes are at the volume of 0 K, and their Grüneisen parameters are for pressure from all sides. A single mode's is less sure than a group's, above all at a low frequency.", "In a metal the axes are much less sure than their mean.", "Left out are defects, melting and other changes of phase, and any anharmonicity beyond the modes' shift with strain.", "A mean coefficient is over the directions, and at one temperature unless a range is named. The bulk moduli are Reuss's bound. Those at 0 and 300 K are the static lattice's at those temperatures' volumes, so they have only the softening that comes from swelling. The modes are grouped by frequency, and their Grüneisen parameters are weighted by heat capacity. Those, the thermal pressures and any compliances are at the volume of 0 K with zero-point motion, and the mean coefficient is the thermal pressure over three times the modulus there.", "The values leave out spin–orbit coupling."], "structure": {"cell": {"a": 5.322, "c": 7.963}, "sites": [["Y", "3c", 0.5, 0, 0], ["Pt", "6i", 0.1525, 0.305, 0], ["B", "3d", 0.5, 0, 0.5]], "relaxed_in": "r²SCAN", "starting_structure": "a calculated one from the Materials Project"}, "values": {"mean_linear_expansion_at_300_K_1e-6_per_K": 7.5, "expansion_by_axis_at_300_K_1e-6_per_K": {"a": 9.5, "b": 9.5, "c": 3.6}, "thermal_pressure_by_axis_at_300_K_MPa_per_K": {"a": 4.1, "b": 4.1, "c": 3.3}, "compliances_at_0_K_per_TPa": {"S11 + S12": 4.28, "S13": -2.48, "S33": 7.34}, "mean_linear_expansion_by_temperature_1e-6_per_K": {"100 K": 5.3, "200 K": 6.8, "300 K": 7.5, "400 K": 7.9, "500 K": 8.1, "700 K": 8.3, "1000 K": 8.4, "1300 K": 8.5}, "mean_linear_expansion_from_300_to_1000_K_1e-6_per_K": 8.2, "fully_quasi_harmonic_expansion_at_300_K_1e-6_per_K": 7.9, "mean_gruneisen_parameter_at_300_K": 1.69, "mean_frequency_by_third_of_the_modes_cm-1": {"lowest": 78, "middle": 138, "highest": 459}, "gruneisen_parameter_by_third_of_the_modes": {"lowest": 1.6, "middle": 1.9, "highest": 1.6}, "part_of_mean_expansion_by_third_of_the_modes_1e-6_per_K": {"lowest": 2.6, "middle": 3.1, "highest": 1.8}, "thermal_pressure_at_300_K_MPa_per_K": 3.8, "zero_point_swelling_percent_of_volume": 0.39, "volume_at_300_K_Å3_per_atom": 16.42, "density_at_300_K_g_per_cm3": 12.39, "static_bulk_modulus_GPa": 170, "bulk_modulus_at_0_K_GPa": 167, "bulk_modulus_at_300_K_GPa": 164, "heat_capacity_at_constant_pressure_at_300_K_J_per_K_mol_atoms": 22.2, "specific_heat_at_300_K_J_per_g_K": 0.181, "electrons_part_of_heat_capacity_J_per_K_mol_atoms": 0.1, "calculated_wavevectors": [{"at": "M", "modes_as_cm-1_and_gruneisen_parameter": [[56, 0.5], [64, 1.1], [67, 1.5], [67, 0.4], [70, 2.7], [75, 0.8], [79, 1.4], [84, 1.3], [87, 1.6], [87, 1.1], [91, 2.8], [104, 3.5], [112, 1.0], [116, 1.9], [123, 2.6], [126, 2.2], [127, 1.9], [131, 1.5], [139, 1.8], [140, 1.9], [151, 2.0], [157, 2.0], [169, 2.4], [169, 1.7], [170, 2.0], [181, 2.25], [181, 2.25], [379, 0.92], [380, 0.98], [394, 0.9], [586, 1.65], [599, 1.59], [620, 1.38], [655, 1.72], [668, 1.62], [690, 1.63]]}]}, "ground_state": {"method": "r²SCAN", "program": "dft", "energy_above_hull_meV_per_atom": 0, "magnetic_order": "none"}, "notes_on_the_results": {"notes": ["The wavevectors were chosen by the learned potentials PET-OMAD and PET-MAD, which give 8.1 and 7.7 × 10⁻⁶/K for the mean coefficient at 300 K, on structures that the potentials relaxed and DFT didn't. To judge by them, this set may miss the mean coefficient by 0.1 × 10⁻⁶/K, and an axis by 0.7.", "No mode at these wavevectors has a negative Grüneisen parameter.", "In DFT the crystal has no imaginary mode at the wavevectors that were calculated for these numbers, near the volume that zero-point motion gives it. The electrons are smeared by 0.25 eV, which can hide an instability that comes from states near the Fermi level. The crystal is stable throughout the zone in the learned potentials PET-OMAD, PET-MAD and PET-OMat, on structures that the potentials relaxed and DFT didn't.", "A separate calculation of its harmonic spectrum, by frozen waves, found no imaginary mode at its own wavevectors."]}, "run_times": {"this_property": ["The learned potential PET-OMAD, relaxation, and quasi-harmonic phonons in supercells (12-atom unit cell): 67 s on 4 vCPUs (AMD EPYC).", "The learned potential PET-MAD, relaxation, and quasi-harmonic phonons in supercells (12-atom unit cell): 79 s on 4 vCPUs (AMD EPYC).", "The learned potential PET-OMat, relaxation, and quasi-harmonic phonons in supercells (12-atom unit cell): 67 s on 4 vCPUs (AMD EPYC).", "r²SCAN single point, 12 runs (12 atoms, 384 k-points): 18 to 25 s each on 4 vCPUs (AMD EPYC), summing to 4.7 min.", "r²SCAN single point, 44 runs (24 atoms, 80 k-points): 15 to 58 s each on 16 vCPUs, summing to 17 min.", "Together these used 5.1 vCPU-hours."]}}